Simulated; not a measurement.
{"formula": "ZnO0.929Se0.071", "space_group": "P6_3mc", "property": "random alloy", "of": {"alloy": "ZnO1-xSex", "x": 0.071}, "method": {"name": "r²SCAN on a special quasirandom cell of 112 atoms, at 0 K and without the entropy of mixing; the gap is HSE06's without spin–orbit coupling, self-consistent on one k-point, plus what a dense mesh adds in the end members, and with degenerate band edges averaged", "program": "The DFT code, and icet 4.0 for the arrangement", "known_error": "In our tests on 31 oxides and halides of Zn, Cd, Ga, In, Ge, Sn or Sb, HSE06's gap was nearly always narrower than the measured one, by 0.55 eV on average."}, "notes": ["In our tests two codes' mixing energies differed by up to 1.3 meV per atom, which here would be 0.04 eV in the interaction parameter.", "The cell holds only 4 Se atoms, so it is a rough stand-in for a random alloy.", "The distances are means over each shared site's 4 nearest atoms.", "The formation energy is relative to hcp Zn, O₂ molecules and trigonal Se.", "Our list of phases has no other structure of this formula, so none was compared."], "caution": "Some of these results are doubtful; see the notes after them.", "structure": {"cell": {"a": 3.283, "c": 5.305}, "sites": [["Zn", "2b", "1/3", "2/3", 0], [{"O": 0.929, "Se": 0.071}, "2b", "1/3", "2/3", 0.3787]], "relaxed_in": "r²SCAN", "starting_structure": "one between the relaxed ZnO and ZnSe, both begun in the structure of ZnO, which is a measured one from the Crystallography Open Database"}, "values": {"band_gap_eV": 1.73, "band_gap_with_spin_orbit_eV": null, "gap_type": null, "bowing_at_this_x_eV": null, "end_members_gaps_in_this_structure_eV": {"ZnO": 2.53, "ZnSe": 2.46}, "mixing_energy_meV_per_atom": 43.3, "interaction_parameter_eV_per_shared_site": 1.306, "formation_energy_eV_per_atom": -1.537, "density_g_per_cm3": 5.76, "volume_Å3_per_atom": 12.38, "volume_above_vegards_law_percent": -0.5, "mean_nearest_neighbour_distances_Å": {"Zn–O": 1.98, "Zn–Se": 2.34}}, "ground_state": {"method": "r²SCAN", "program": "dft", "energy_above_hull_meV_per_atom": 43}, "notes_on_the_results": {"notes": ["The valence top has only 14% of its weight at Γ. So the gap is neither direct nor indirect, and may be that of an impurity level within ZnO's gap.", "The gap with spin–orbit coupling has no value, since the valence top's levels lie 0.09 eV apart in this cell, and the coupling moves them differently. Taken as it stands, the coupling's change of −0.06 eV would give 1.67 eV.", "The bowing has no value, since a band edge is unlike the end members'. Taken as they stand, the gaps would give 12.04 eV.", "The structure is the supercell's average, in ZnO's symmetry, and the atoms lie up to 0.52 Å from its sites. A learned potential took the relaxation's first steps, and DFT finished it."]}, "run_times": {"this_property": ["r²SCAN single point, 6 runs (4 atoms): from 5 s (1,008 k-points) to 13 s (224 k-points) on 4 vCPUs, summing to 46 s.", "r²SCAN relaxation, 2 runs (4 atoms, 4 steps): 5 s (245 k-points) and 8 s (144 k-points) on 4 vCPUs.", "r²SCAN relaxation (112 atoms, 2×2×2 k-mesh, 4 steps): 94 s on 16 vCPUs (AMD EPYC).", "r²SCAN single point with band energies, 6 runs (4 atoms): from 4 s (245 k-points, bands at 3 k-points) to 9 s (144 k-points, bands at 74 k-points) on 4 vCPUs, summing to 35 s.", "r²SCAN single point with band energies (112 atoms, 1 k-point, bands at 1 k-point): 20 s on 16 vCPUs (AMD EPYC).", "The learned potential PET-MAD, first guess at the structure, which DFT may not use (4 atoms): 13 s on 4 vCPUs (AMD EPYC).", "The learned potential PET-MAD, relaxations of the shaken end members, with the choice of their supercell (112 atoms): 51 s on 4 vCPUs (AMD EPYC).", "HSE06 single point with band energies, 4 runs (4 atoms, bands at 1 k-point): from 8 s (28 k-points) to 23 s (144 k-points) on 16 vCPUs (AMD EPYC), summing to 59 s.", "icet and the learned potential PET-MAD, search for a special quasirandom structure, and its relaxation to start DFT from (112 atoms): 67 s on 4 vCPUs (AMD EPYC).", "r²SCAN+SOC single point with band energies, 2 runs (4 atoms, 28 k-points, bands at 1 k-point): 7 to 10 s each on 4 vCPUs (AMD EPYC).", "r²SCAN+SOC single point with band energies (112 atoms, 1 k-point, bands at 1 k-point): 1.9 min on 16 vCPUs (AMD EPYC).", "HSE06 single point with unfolded bands (112 atoms, 1 k-point, bands at 1 k-point): 14 min on 16 vCPUs (AMD EPYC).", "Together these used 5.2 vCPU-hours.", "Its runs, timed or not, include those on its pure end members."]}}